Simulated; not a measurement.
{"formula": "Pb2O(CO3)", "space_group": "P2_12_12_1", "property": "refractive index and optical absorption", "method": {"name": "r²SCAN by independent particles, moved to HSE06's gap, without excitons, local fields, phonons or spin–orbit coupling", "program": "dft", "known_error": "In our tests on 54 crystals with direct gaps over 1.2 eV, it missed the refractive index measured below the gap by 3% on average, while Abbe numbers were about a quarter too high, and absorption near the edge was often only half the measured."}, "notes": ["Local fields, which are strong in a molecule or a molecular ion, would lower the index most along its bonds, and can halve the birefringence, though they hardly changed a carbonate's. If p, d or f levels of Pb form a band edge, spin–orbit coupling mixes them, which can brighten a weak or forbidden transition, though not one that parity forbids, and can shrink the spread between polarisations.", "The onsets share the error of HSE06's gap. In our tests on 56 compounds of Tl, Pb or Bi, HSE06 without spin–orbit coupling missed the measured gap by 0.5 eV on average, and was usually too wide.", "Coordinates of k are in the reciprocal axes of the conventional cell.", "The remaining notes are on the crystal's structure and ground state.", "The gap in r²SCAN is typically 20 to 30% too narrow, by our tests.", "With spin–orbit coupling a gap in r²SCAN is usually too narrow, so it needn't be nearer the real one than the gap without."], "caution": "Some of these results are doubtful; see the notes after them.", "values": {"refractive_index_at_long_wavelengths": 2.04, "electronic_permittivity": 4.15, "refractive_index_at_589_nm": 2.1, "refractive_index_at_589_nm_by_polarisation": {"along a": 2.14, "along b": 2.01, "along c": 2.14}, "birefringence_at_long_wavelengths": 0.12, "birefringence_at_589_nm": 0.134, "abbe_number": 23, "onset_of_direct_absorption_at_1_per_μm_eV": 4.59, "onset_above_band_gap_eV": 0.08, "onset_of_direct_absorption_at_10_per_μm_eV": 4.77, "direct_absorption_at_589_nm_per_μm": 0, "efficiency_of_an_ideal_solar_cell_0.5_μm_thick_by_direct_absorption_percent": 0.0}, "structure": {"cell": {"a": 5.154, "b": 9.412, "c": 9.29}, "sites": [["Pb", "4a", 0.0116, 0.0479, 0.0745], ["Pb", "4a", 0.0454, 0.2393, 0.6536], ["C", "4a", 0.0093, 0.5037, 0.1069], ["O", "4a", 0.0159, 0.4933, 0.9676], ["O", "4a", 0.0429, 0.8172, 0.0683], ["O", "4a", 0.2072, 0.9997, 0.3264], ["O", "4a", 0.2237, 0.517, 0.1768]], "relaxed_in": "r²SCAN", "starting_structure": "a measured one from the Crystallography Open Database"}, "ground_state": {"method": "r²SCAN", "program": "dft", "energy_above_hull_meV_per_atom": 0, "magnetic_order": "none"}, "notes_on_the_results": {"notes": ["Every transition is moved up by 0.64 eV, which makes the least direct gap 4.57 eV, as in HSE06. The band gap in HSE06 is 4.51 eV, and without phonons nothing is absorbed between the two.", "The transition across r²SCAN's least direct gap, at a point near k = (0, 0.33, 0), is weak: its Kane energy 2|p|²/m is 0.70 eV, as a mean over polarisations (0.07 along a, 0.00 along b and 2.0 along c). The first transition at that point whose mean Kane energy is 1 eV or more lies 0.48 eV higher.", "Some polarisation reaches 1 per μm at 4.57 eV, and at 4.87 eV all of them do, a spread of 0.30 eV. By axis, it is first reached at 4.73 eV along a, 4.87 eV along b and 4.57 eV along c.", "Up to 12 eV, the mean ε₂, smoothed, has a peak of 6.5 at 6.3 eV.", "Spin–orbit coupling, which is left out, narrows the least direct gap by 0.30 eV, and may move the onsets by as much."]}, "run_times": {"this_property": ["HSE06 single point with band energies (28 atoms, 12 k-points, bands at 8 k-points): 86 s on 16 vCPUs (AMD EPYC).", "r²SCAN single point with independent-particle optics, 2 runs (28 atoms, 54 k-points): 85 s (1 k-point for the optics, 52 empty bands) and 18 min (92 empty bands) on 4 vCPUs (AMD EPYC).", "Together these used 1.7 vCPU-hours."]}}